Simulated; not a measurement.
{"material": "amorphous Si₅₆Mg₄₄ oxynitride with 48% N", "nominal_atomic_percent": {"Mg": 19.49, "N": 26.74, "O": 28.97, "Si": 24.8}, "how_its_cells_were_made": "The learned potential PET-MAD-S 1.6 cooled 6 melts of about 98 atoms (starting temperature 3700 to 4000 K) at 82 to 88 K/ps, with its pressure corrected to DFT's, to 45% of their starting temperature, and then to 300 K in a few ps. VASP, in r²SCAN+rVV10 without spin, then relaxed each glass's atoms and volume at 0 K. Springs kept the hot anions from pairing. So fast a quench leaves more disorder than a real glass has, and the composition may really crystallise or unmix.", "cell": "Number 1 of 6. One cell's values scatter about the glass's.", "atoms_in_the_cell": {"Mg": 19, "N": 26, "O": 28, "Si": 24}, "structure": {"method": "A learned potential's quench, last relaxed in r²SCAN+rVV10 by our DFT code.", "cubic_cell_side_angstrom": 10.397, "positions_angstrom": {"Mg": [[0.72, 8.84, 7.33], [4.25, 1.04, 10.22], [10.01, 5.25, 6.81], [6.26, 1.06, 2.56], [6.9, 8.05, 6.78], [2.61, 2.95, 2.52], [7.59, 5.01, 0.49], [2.47, 3.67, 10.15], [1.21, 0.91, 4.93], [10.03, 2.84, 9.81], [3.93, 9.73, 7.0], [6.1, 4.33, 3.55], [2.83, 6.56, 7.69], [9.45, 1.79, 6.6], [0.88, 8.55, 2.53], [9.11, 2.35, 3.27], [1.49, 0.8, 0.53], [6.37, 8.75, 9.74], [8.06, 7.69, 2.57]], "N": [[9.06, 5.53, 1.96], [10.19, 0.19, 8.0], [1.11, 2.85, 6.02], [3.38, 4.8, 1.94], [3.04, 1.55, 3.91], [7.01, 6.66, 9.36], [4.74, 9.64, 2.9], [6.16, 4.12, 8.07], [1.91, 7.91, 8.95], [1.25, 2.47, 8.66], [5.0, 6.44, 7.26], [9.48, 8.45, 9.68], [8.46, 6.7, 4.35], [0.51, 7.66, 5.7], [5.89, 7.95, 5.04], [8.78, 6.95, 7.22], [1.58, 9.22, 0.76], [2.69, 0.21, 9.1], [4.66, 0.14, 5.2], [5.98, 9.52, 7.78], [3.21, 7.76, 5.99], [1.98, 9.44, 4.03], [7.97, 3.11, 9.91], [7.62, 0.32, 9.62], [9.53, 1.0, 4.73], [4.43, 9.19, 0.08]], "O": [[0.64, 2.91, 3.21], [2.14, 6.87, 3.57], [9.45, 5.77, 9.7], [4.52, 5.77, 4.4], [5.21, 1.63, 8.45], [0.73, 6.87, 0.96], [8.04, 1.62, 1.85], [9.0, 3.71, 7.46], [8.54, 9.03, 5.66], [5.58, 2.45, 3.76], [1.45, 5.09, 7.55], [2.86, 2.1, 0.81], [10.01, 0.91, 0.13], [2.44, 4.38, 4.32], [4.62, 5.54, 9.89], [9.4, 9.09, 3.08], [3.42, 3.64, 8.12], [4.41, 7.11, 1.77], [6.08, 5.05, 1.69], [1.99, 0.19, 6.68], [10.25, 4.88, 4.72], [4.61, 2.77, 6.1], [8.0, 3.96, 3.84], [7.46, 1.78, 7.4], [7.12, 10.18, 3.91], [5.84, 1.61, 0.72], [6.64, 8.47, 1.41], [0.68, 4.18, 0.46]], "Si": [[4.68, 6.96, 5.66], [1.96, 7.94, 4.89], [1.44, 0.83, 8.12], [0.73, 8.06, 10.21], [4.49, 1.84, 4.78], [7.65, 3.28, 8.23], [2.82, 9.13, 9.91], [5.75, 5.77, 8.58], [4.65, 5.61, 1.16], [6.58, 0.59, 8.19], [5.72, 9.43, 4.39], [7.43, 1.71, 0.35], [0.99, 3.71, 4.58], [9.33, 10.26, 9.45], [4.87, 3.06, 7.66], [9.24, 7.52, 5.61], [1.78, 3.5, 7.44], [5.02, 8.6, 1.56], [8.77, 10.0, 4.32], [3.41, 10.28, 3.85], [3.14, 5.57, 3.44], [10.24, 5.51, 0.78], [8.94, 5.27, 3.68], [8.65, 7.01, 8.9]]}}, "density": {"method": "The volume that VASP's r²SCAN+rVV10 gave after the learned potential's quench.", "known_error": "It was 4% from the measured density (root mean square) in 45 oxide glasses and dense films.", "g_per_cm3": 2.88}, "thermal_conductivity": {"method": "Calculated by the harmonic theory of Allen and Feldman, in r²SCAN+rVV10 without spin, by our plane-wave PAW DFT code. That relaxed the cell's atoms again at its volume, to 0.003 eV/Å, and found its force constants by perturbation theory, at 500 eV and Γ. They were interpolated to 4×4×4 wavevectors, with the long-ranged forces of the Born charges. A mode's diffusivity sums its couplings to the others by the heat flux, and we gave that sum's delta function a Gaussian's standard deviation of 1.6 meV, which is four spacings of the lower half of the modes. The modes have Bose–Einstein statistics, and the structure is frozen at every temperature. Anharmonicity, the long free paths of sound waves, any electrons' heat and a film's interfaces are left out.", "known_error": "It usually reads low, and it failed its check on films. For about 55 bulk oxide glasses at room temperature, it gave a median 0.8 of the measured value, and 0.65 to 1.1 for eight in ten. About a quarter of those were measured as diffusivities, which we multiplied by our own heat capacities. For 19 oxide and nitride films the median was 0.8 too, but that range was 0.5 to 1.6, and it predicted the changes between one laboratory's films no better than assuming none. In–Zn and In–Ga–Zn oxides read 0.45 to 0.75, and no oxide of Hf or Zr could be checked. Other temperatures are nearly unchecked, and the cold values can be much lower still, as Si₃N₄'s was at 100 K.", "cautions": ["Some of these results are doubtful; see the notes after them."], "at_300_k_w_per_m_k": 1.22, "along_x_y_and_z_at_300_k_w_per_m_k": [1.31, 1.17, 1.19], "by_temperature_w_per_m_k": {"100 K": 0.52, "150 K": 0.791, "200 K": 0.985, "250 K": 1.12, "300 K": 1.22, "400 K": 1.35, "500 K": 1.43, "600 K": 1.48}, "notes_on_the_results": {"cautions": ["In this cell, halving or doubling the Gaussian changes the value at 100 K by 10%."]}}, "dielectric_response": {"method": "Perturbation theory in r²SCAN+rVV10 by our DFT code, on a shifted 2×2×2 mesh, with the ions' part from the harmonic modes at Γ. One soft mode can dominate that part in a cell.", "known_error": "These weren't themselves checked against measurements. In 356 oxide cells both constants were a median 2% above those of a method in VASP, whose static constant erred by about 25% against measured oxides. That one was 1.6 to 1.8 times too high for five of nine films with much La or Zr, and only 0.4 to 0.6 of the four highest measured constants, those of Nb₂O₅, SrTa₂O₆, LaLuO₃ and a bismuth borate.", "electronic_dielectric_constant": 3.25, "static_dielectric_constant": 8.76, "mean_born_charges_e": {"Mg": 2.04, "N": -2.24, "O": -1.92, "Si": 3.05}}, "run_times": ["r²SCAN+rVV10 relaxation, perturbation theory with a field and Allen–Feldman sums in our DFT code (97 atoms): 440 s on 16 vCPUs (AMD EPYC)."]}